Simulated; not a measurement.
{"guest": "N", "face": "Ru(10-11)", "about": "N on the face and between the atoms under it. That bears on whether it gathers at the face of a growing film of Ru, or is buried in it. The face was cut from the crystal with a = 2.71, c = 4.28 Å.", "coverage": "7 N atoms in the cell, or 10.6 on each nm². One goes under the face while the others stay on their sites.", "method": "Plane-wave PAW DFT in VASP 6.6.1, with its usual datasets at 450 eV. rev-vdW-DF2 made the structures, from the proposals of the learned potential PET-MAD. RPBE, BEEF-vdW and r²SCAN+rVV10 are single points on those, with all lengths scaled to each one's own lattice. The face is an ideal one, in a small cell with no other defect, and energies are electronic unless they say otherwise. The slab is Ru60, 10.5 Å thick with its lowest 20 atoms held, in a cell of 0.66 nm² by 24.1 Å. Its k-mesh is 3×3 for structures and 4×4 shifted for energies, which are extrapolated from a Gaussian smearing of 0.2 eV, and have a dipole correction. The slab's runs have no spin, and each state was tested for a magnet from one start in rev-vdW-DF2. Against rev-vdW-DF2's, lengths are +0.9% in RPBE, +0.8% in BEEF-vdW, -0.3% in r²SCAN+rVV10. A depth is measured from the surface that a ball of radius 4 Å traces as it rolls over the film's nuclei. An atom is on the face where that is negative, shallow down to 2.15 Å, and deep from there to 4.3 Å.", "search": "PET-MAD relaxed 64 layers on the lone atom's sites, and DFT 3 of them. The layer is the lowest whose atoms all stay apart and on the face. The atom that goes under is PET-MAD's most weakly bound, among those whose removal moves no other by over 0.9 Å, if there are any. PET-MAD relaxed 310 starts of that atom, on the face and under it, and found 53 minima that leave the other atoms on their sites. DFT relaxed the lowest few of each zone, and also started in up to three shallow holes where PET-MAD has no minimum. A zone's state is the lowest that ended there. Any structure in which whole planes of the film had slid was set aside, even if lower, since these values are for the unfaulted film. PET-MAD then tried 96 bands between near minima, and 48 pushes of the atom. A top is the highest saddle that DFT converged on the lowest route that was found between two states, and was followed down on both sides. A route may begin at any site on the face whose depth is less than −0.8 Å, since moves along the face are taken to be easier. A lower state or route may exist, and a hop this near the face needn't have the bulk's barrier.", "known_errors": ["Our check against measurements, mostly quoted ones, had only lone atoms in pure metals, with no halogen and only two on a lattice site. It added the interstitials' zero-point energies. For the deepest H's energy against the enthalpy of solution in the bulk, in 14 cases (H), rev-vdW-DF2 was off by a mean 0.11 eV (24% of their mean size), and by 21% in the changes between them, which met our mark. The first figure is 42% in RPBE, 52% in BEEF-vdW and 23% in r²SCAN+rVV10. For the face's state against the deepest, beside the enthalpy of segregation, in 15 cases (C, S, Si and H), rev-vdW-DF2 was off by a mean 0.29 eV (23% of their mean size), and by 56% in the changes between them, which missed our mark. The first figure is 25% in RPBE, 25% in BEEF-vdW and 30% in r²SCAN+rVV10. Those on a lattice site were off by 0.70 eV (50%) and 0.75 eV (79%), against measurements that we had marked beforehand as weak.", "For the barriers against measured ones, most of which are of diffusion in the bulk and were set beside the inner hop's, in 15 cases (C, H, N and O), rev-vdW-DF2 was off by a mean 0.24 eV (18% of their mean size), and by 34% in the changes between them, which missed our mark. The first figure is 17% in RPBE, 19% in BEEF-vdW and 19% in r²SCAN+rVV10.", "In random samples, the differences between a case's states and tops moved by a mean 0.01 eV (1% of their mean size) and at most 0.10 eV, in 174 cases, with two more k-points each way in rev-vdW-DF2. Lone atoms' formation energies then moved by a mean 0.01 eV (1% of their mean size) and at most 0.14 eV, in 171 cases. The Bader charges' grid wasn't tested.", "Our DFT code, a second code with its own datasets, differed on the energies between states and tops by a mean 0.02 eV (1% of their mean size) and at most 0.14 eV, in 122 cases, and in r²SCAN+rVV10 by a mean 0.02 eV (1% of their mean size) and at most 0.15 eV, in 122 cases. It didn't repeat the formation energies.", "On lattice sites, a larger slab moved those differences in rev-vdW-DF2 by a mean 0.11 eV (13% of their mean size) and at most 0.53 eV, in 18 cases, and the formation energies by a mean 0.09 eV (5% of their mean size) and at most 0.59 eV, in 20 cases.", "Between the atoms, a larger slab moved those differences in rev-vdW-DF2 by a mean 0.08 eV (4% of their mean size) and at most 0.37 eV, in 9 cases, and the formation energies by a mean 0.05 eV (4% of their mean size) and at most 0.20 eV, in 9 cases.", "With three times the starts, on the same potential, 1 of 119 states and 1 of 15 tops were new or over 0.05 eV lower."], "states": {"on the face": {"mean_formation_energy_eV": {"from": "NH3 less 3/2 H2, in the gas", "rev-vdW-DF2": 0.37, "RPBE": 0.76, "BEEF-vdW": 0.57, "r²SCAN+rVV10": 0.46, "range": "0.39 eV, 72% of their mean size", "signs": "agree"}, "in_rev-vdW-DF2": {"depth_Å": -1.34, "height_over_the_clean_face's_outermost_atoms_Å": 0.86, "nearest_neighbours_Å": {"Ru": [1.99, 1.99, 2.15, 2.16]}, "nearest_other_guest_Å": 2.86, "bader_charge_e": -0.79, "largest_move_of_a_film_atom_Å": 0.2, "strain_energy_of_the_film_without_its_guests_on_the_structures_mesh_eV": 1.33, "wavenumbers_cm-1": "304 415 431", "it_and_its_neighbours_Å": "N 0.00 0.00 0.86; Ru 0.38 -1.80 0.12; Ru -1.83 -0.22 0.11; Ru -0.34 1.85 -0.20; Ru 1.86 0.26 -0.20; N 0.42 3.02 1.27; N 2.32 -1.66 0.78; N -2.31 1.68 0.78; N 2.73 1.35 1.27; N -2.88 -1.58 0.99; N -0.58 -3.23 0.99"}}, "shallow": {"energy_over_that_on_the_face_eV": {"rev-vdW-DF2": 0.21, "RPBE": 0.17, "BEEF-vdW": 0.19, "r²SCAN+rVV10": 0.22, "range": "0.05 eV, 25% of their mean size", "signs": "agree"}, "in_rev-vdW-DF2": {"depth_Å": 0.76, "height_over_the_clean_face's_outermost_atoms_Å": -0.84, "nearest_neighbours_Å": {"Ru": [1.87, 1.91, 1.91, 1.92]}, "nearest_other_guest_Å": 3.31, "bader_charge_e": -0.94, "largest_move_of_a_film_atom_Å": 0.56, "strain_energy_of_the_film_without_its_guests_on_the_structures_mesh_eV": 2.86, "wavenumbers_cm-1": "630 632 772", "it_and_its_neighbours_Å": "N 0.00 0.00 -0.84; Ru 0.91 1.26 0.19; Ru -1.35 0.64 -2.03; Ru 1.04 -1.08 -2.03; Ru -0.89 -1.24 0.32; N -2.54 -0.93 1.28; N -3.18 2.39 0.83; N 3.27 -2.26 0.84; N -0.08 -2.70 1.28; N -0.05 2.61 1.20; N 2.49 0.78 1.20"}}, "deep": {"energy_over_that_on_the_face_eV": {"rev-vdW-DF2": 0.87, "RPBE": 0.91, "BEEF-vdW": 0.89, "r²SCAN+rVV10": 0.92, "range": "0.05 eV, 6% of their mean size", "signs": "agree"}, "in_rev-vdW-DF2": {"depth_Å": 2.87, "height_over_the_clean_face's_outermost_atoms_Å": -3.04, "nearest_neighbours_Å": {"Ru": [1.97, 1.97, 2.0, 2.03, 2.07, 2.07]}, "nearest_other_guest_Å": 4.82, "bader_charge_e": -1.03, "largest_move_of_a_film_atom_Å": 0.31, "strain_energy_of_the_film_without_its_guests_on_the_structures_mesh_eV": 2.18, "wavenumbers_cm-1": "430 514 530", "it_and_its_neighbours_Å": "N 0.00 0.00 -3.04; Ru -0.91 1.29 -1.86; Ru 1.51 -0.45 -1.86; Ru 1.00 1.39 -4.08; Ru -1.07 -1.48 -2.16; Ru -1.52 0.33 -4.40; Ru 0.79 -1.34 -4.40; N -2.03 -0.34 1.33; N -2.80 2.97 0.79; N 3.71 -1.71 0.79; N 0.32 -2.03 1.33; N 0.47 3.04 1.11; N 2.74 1.41 1.11"}}}, "barriers": {"rates": "By transition-state theory for one atom, at kT/h over the highest in free energy of the top and the two states, with no tunnelling or count of equivalent paths. Only that atom vibrates, harmonically and as in rev-vdW-DF2, with modes under 50 cm⁻¹ raised to that. At a top it has the two modes across its own motion.", "°C": [200, 300, 400], "from the face to the shallow state": {"route": "PET-MAD's route has 4 saddles, of which DFT tried the highest 3. DFT tried the tops of 3 routes.", "inward": {"barrier_eV": {"rev-vdW-DF2": 1.42, "RPBE": 1.4, "BEEF-vdW": 1.4, "r²SCAN+rVV10": 1.5, "range": "0.10 eV, 7% of their mean size"}, "rev-vdW-DF2_zero_point_change_to_the_top_eV": 0.0, "rev-vdW-DF2_prefactor_at_300_°C_per_s": "4.5e+12", "log10_rate_constant_per_s": {"rev-vdW-DF2": [-2.5, 0.1, 2.0], "RPBE": [-2.3, 0.3, 2.2], "BEEF-vdW": [-2.3, 0.3, 2.2], "r²SCAN+rVV10": [-3.4, -0.6, 1.4], "range": [1.1, 0.9, 0.8]}}, "outward": {"barrier_eV": {"rev-vdW-DF2": 1.2, "RPBE": 1.22, "BEEF-vdW": 1.21, "r²SCAN+rVV10": 1.28, "range": "0.08 eV, 7% of their mean size"}, "rev-vdW-DF2_zero_point_change_to_the_top_eV": -0.05, "rev-vdW-DF2_prefactor_at_300_°C_per_s": "1.1e+13", "log10_rate_constant_per_s": {"rev-vdW-DF2": [0.7, 2.9, 4.4], "RPBE": [0.5, 2.7, 4.3], "BEEF-vdW": [0.6, 2.8, 4.4], "r²SCAN+rVV10": [-0.1, 2.2, 3.9], "range": [0.8, 0.7, 0.5]}}, "top_in_rev-vdW-DF2": {"depth_Å": -0.77, "height_over_the_clean_face's_outermost_atoms_Å": 0.35, "nearest_neighbours_Å": {"Ru": [1.9, 1.94, 2.0, 2.02]}, "nearest_other_guest_Å": 2.36, "bader_charge_e": -0.9, "largest_move_of_a_film_atom_Å": 0.27, "strain_energy_of_the_film_without_its_guests_on_the_structures_mesh_eV": 1.67, "wavenumbers_cm-1": "575 641", "it_and_its_neighbours_Å": "N 0.00 0.00 0.35; Ru -0.26 1.83 -0.10; Ru -1.87 -0.49 0.24; Ru 1.94 0.16 -0.09; Ru 0.41 -1.98 0.18; N -3.50 -0.28 1.27; N -1.56 -4.86 0.73; N 2.36 -1.64 0.83; N -1.22 -2.10 1.26; N -0.98 3.19 1.10; N 1.44 1.69 1.15"}, "minima_on_its_two_sides_in_rev-vdW-DF2": {"outer": {"is": "on the face", "depth_Å": -1.35, "eV_against_the_top_on_the_structures_mesh": -0.43}, "inner": {"is": "on the face", "depth_Å": -0.13, "eV_against_the_top_on_the_structures_mesh": -0.35}}}, "from the shallow state to the deep state": {"route": "PET-MAD's route has 3 saddles, of which DFT tried the highest 1.", "inward": {"barrier_eV": {"rev-vdW-DF2": 1.38, "RPBE": 1.38, "BEEF-vdW": 1.35, "r²SCAN+rVV10": 1.45, "range": "0.10 eV, 7% of their mean size"}, "rev-vdW-DF2_zero_point_change_to_the_top_eV": -0.03, "rev-vdW-DF2_prefactor_at_300_°C_per_s": "8.9e+12", "log10_rate_constant_per_s": {"rev-vdW-DF2": [-1.5, 1.1, 2.9], "RPBE": [-1.4, 1.1, 2.9], "BEEF-vdW": [-1.1, 1.4, 3.1], "r²SCAN+rVV10": [-2.2, 0.5, 2.4], "range": [1.1, 0.9, 0.7]}}, "outward": {"barrier_eV": {"rev-vdW-DF2": 0.73, "RPBE": 0.65, "BEEF-vdW": 0.64, "r²SCAN+rVV10": 0.75, "range": "0.11 eV, 16% of their mean size"}, "rev-vdW-DF2_zero_point_change_to_the_top_eV": 0.0, "rev-vdW-DF2_prefactor_at_300_°C_per_s": "5.8e+12", "log10_rate_constant_per_s": {"rev-vdW-DF2": [4.9, 6.3, 7.3], "RPBE": [5.8, 7.1, 7.9], "BEEF-vdW": [5.8, 7.1, 7.9], "r²SCAN+rVV10": [4.7, 6.2, 7.1], "range": [1.1, 0.9, 0.8]}}, "top_in_rev-vdW-DF2": {"depth_Å": 2.31, "height_over_the_clean_face's_outermost_atoms_Å": -2.56, "nearest_neighbours_Å": {"Ru": [1.84, 1.84, 1.85]}, "nearest_other_guest_Å": 4.31, "bader_charge_e": -0.88, "largest_move_of_a_film_atom_Å": 0.32, "strain_energy_of_the_film_without_its_guests_on_the_structures_mesh_eV": 3.08, "wavenumbers_cm-1": "756 768", "it_and_its_neighbours_Å": "N 0.00 0.00 -2.56; Ru 1.02 -1.32 -1.78; Ru -1.58 0.55 -1.78; Ru 0.49 0.69 -4.20; N -2.57 -1.12 1.36; N -3.38 2.24 0.84; N 3.19 -2.50 0.84; N -0.25 -2.79 1.36; N -0.09 2.26 1.11; N 2.17 0.64 1.11"}, "minima_on_its_two_sides_in_rev-vdW-DF2": {"outer": {"is": "shallow", "depth_Å": 1.68, "eV_against_the_top_on_the_structures_mesh": -1.19}, "inner": {"is": "deep", "depth_Å": 2.88, "eV_against_the_top_on_the_structures_mesh": -0.75}}}}, "doubts": ["Some of these results are doubtful; see the notes after them."], "notes_on_the_results": {"doubts": ["The state on the face isn't the lowest that was found. A structure with two guests bonded lies 0.80 eV lower, in rev-vdW-DF2 on the structures' mesh, and such structures weren't sought for themselves."]}, "run_times": ["rev-vdW-DF2 single points on a crystal at several volumes in VASP (2 atoms): 370 s on 16 vCPUs (AMD EPYC).", "RPBE single points on a crystal at several volumes in VASP (2 atoms): 45 s on 16 vCPUs (AMD EPYC).", "BEEF-vdW single points on a crystal at several volumes in VASP (2 atoms): 384 s on 16 vCPUs (AMD EPYC).", "r²SCAN+rVV10 single points on a crystal at several volumes in VASP (2 atoms): 132 s on 16 vCPUs (AMD EPYC).", "a search with the learned potential PET-MAD, 9 runs (60 to 67 atoms): 17 to 4,998 s each on 16 vCPUs (AMD EPYC, Intel Xeon).", "rev-vdW-DF2 relaxation of a slab in VASP, with the learned potential PET-MAD choosing the steps, 23 runs (60 to 67 atoms): 642 to 3,620 s each on 16 vCPUs (AMD EPYC, Intel Xeon).", "rev-vdW-DF2 single point on a slab in VASP, with Bader's charges by critic2, 8 runs (60 to 67 atoms): 966 to 1,428 s each on 16 vCPUs (AMD EPYC, Intel Xeon).", "RPBE, BEEF-vdW and r²SCAN+rVV10 single points on a slab in VASP, 6 runs (60 to 67 atoms): 4,013 to 7,574 s each on 16 vCPUs (AMD EPYC, Intel Xeon).", "rev-vdW-DF2 test for spin in VASP (60 atoms): 2,128 s on 16 vCPUs (Intel Xeon).", "rev-vdW-DF2 test for spin, force constants of a guest, and single point without it in VASP, 6 runs (67 atoms): 3,438 to 7,006 s each on 16 vCPUs (AMD EPYC, Intel Xeon).", "rev-vdW-DF2 search for a saddle in VASP, with the learned potential PET-MAD choosing the steps, 7 runs (67 atoms): 2,617 to 7,761 s each on 16 vCPUs (AMD EPYC, Intel Xeon).", "rev-vdW-DF2 relaxations from a saddle's two sides in VASP, with the learned potential PET-MAD choosing the steps, 2 runs (67 atoms): 5,061 to 7,061 s each on 16 vCPUs (AMD EPYC).", "rev-vdW-DF2 relaxation of a molecule, and its single points in four functionals, in VASP, 2 runs (2 to 4 atoms): 132 to 197 s each on 16 vCPUs (AMD EPYC, Intel Xeon)."]}